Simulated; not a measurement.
{"fragment": "Ir(C2H4)2(acac)", "formula": "IrC9H15O2", "covered_by": "acac*, 4 in the cell, or 2.5 a nm²", "abbreviations": {"acac": "acetylacetonate, C5H7O2"}, "face": "Ir(111)", "about": "Part of a network of reactions for the thermal atomic layer deposition of Ir on itself. The slab was cut from the crystal at rev-vdW-DF2's lattice (a = 3.859 Å), and is 11.1 Å thick, with its lowest 67% of atoms held. In rev-vdW-DF2's tests of this slab with Cl, CO and an adatom, a finer k-mesh than the energies' moved an energy of adsorption by up to 0.02 eV (1.0%), a wider cell (where the site was the same) by 0.05 eV (2.3%), and more held layers by 0.06 eV (2.9%), where the percentages are of those energies' mean size.", "method": "Plane-wave PAW DFT in our DFT code. rev-vdW-DF2 made the structures and vibrations, from starts that learned potentials proposed, and r²SCAN+rVV10, optB88-vdW and RPBE are single points on those structures. optB88-vdW is close kin to rev-vdW-DF2, so their agreement shows little. RPBE has no dispersion, so it binds large fragments too weakly, to the slab and to each other. A star marks what is adsorbed. Energies are electronic, with no zero-point energy unless they say so. PET-MAD ran with D3 dispersion. The slab is Ir150, with its lowest 100 atoms held, in a cell of 1.61 nm² by 32.5 Å, with a dipole correction. Its k-mesh is 2×2 shifted for structures and 3×3 shifted for energies, which are extrapolated from a Gaussian smearing of 0.2 eV. Each energy had a search for lower electronic states. rev-vdW-DF2's also tested for a magnet, and the other methods have spin only where it found one. In a bond or a structure the slab's atoms are marked (s) and the layer's (l), and z is from the slab's highest atom under the layer alone. Atoms count as bonded within 1.22 times the sum of their covalent radii plus 0.1 Å, and hollows of different stacking aren't told apart. Wavenumbers are with the slab held still, so by the reduced mass the stretch of a bond to one of its atoms is too low, by up to about half where that atom is much the lighter. The layer is held still too, so the stretch of a heavy atom's bond to one of its light atoms can be several times too low. The layer's copies are spectators, and whatever the equation names is added to them. Every structure has that same count, which stay whole on the slab but are arranged anew, and its energy is taken against the layer alone, as its own search arranged it, which needn't be the lowest way. What is added can squeeze the spectators into the rest of a small cell, which can cost more than on a wide face at this coverage. Only a metal atom that is added, bare or in a complex, may bond to spectators, and not if one of its ligands is their like. Any other bond to one counts as another species, and so as another step. Whether such a layer would form, or last at a process's temperature, isn't tested here.", "the_layer_alone_in_rev-vdW-DF2": {"copies_by_their_bonds": {"C to 1 Ir (×2); O to 1 Ir (×2)": 3, "C to 1 Ir; O to 1 Ir (×2)": 1}}, "known_errors": ["Against 9 binding energies of H, O and small molecules on Ru, Rh and Ir, derived from measurements, the mean absolute error was 0.33 eV (29% of the mean size) in rev-vdW-DF2, 0.49 (43%) in r²SCAN+rVV10, 0.33 (29%) in optB88-vdW and 0.29 (25%) in RPBE. In rev-vdW-DF2, all of them were too strong. RPBE's error is mostly that of NH₃ and two alkanes, which it binds too weakly or not at all. In rev-vdW-DF2, 7 differences between them of over 0.2 eV (0.61 on average) were 25% off, and 100% had the right sign. So rev-vdW-DF2 missed our pass mark (0.2 eV and 25%, with differences under 50% off and 85% right in sign). Trends between faces are barely tested. No measured case had a halogen, a precursor or a large ligand, or was on Mo or a compound.", "In all 26 whole reactions that were checked against tabulated enthalpies (of metal halides, carbonyls and RuO₄), all four methods put the way from the gaseous precursor to the film too far uphill, by a mean 1.6 to 1.9 eV a molecule (47% to 57% of the mean size). Their spread doesn't show this error, and how it's shared among the steps is unknown.", "That check is of clean faces. Among spectators only two values were checked, water's binding among O on Ru and CO's barrier to burning among O on Rh (with 0.44 of a layer, against the measured 0.5), and the mean absolute error was 0.18 eV (20% of the mean size) in rev-vdW-DF2, 0.33 (37%) in r²SCAN+rVV10, 0.18 (21%) in optB88-vdW and 0.27 (30%) in RPBE. These are too few for a pass.", "A lower arrangement may exist. A fragment that is no step's reactant has seldom had such a start.", "Of 161 random states and tops on covered faces, a search twice as long from another seed found one lower by over 0.1 eV for 29 (18%), by 1.12 eV at most, and only a higher one for 25. It found one for 1 of the 2 that had none.", "In 14 random cases with no spin in the narrower cells, VASP's r²SCAN+rVV10 gave the saddles' heights over their two ends within 0.008 eV of this program's on average (1.0% of their mean size), and 0.04 eV at worst."], "search": "The learned potential PET-MAD relaxed 56 starts, and then 32 changes to the lowest. The starts brought the free molecule down onto the layer or into a hole in it, or took its poses from the clean face, so a lower form may lie behind a barrier. Some were set aside, as it bonded to a spectator (2 starts); two spectators came within bonding distance (2 starts). Another learned potential relaxed the lowest again. DFT relaxed 4 of the proposed structures.", "reaction": "Ir(C2H4)2(acac)(g) → Ir(C2H4)2(acac)*", "its_energy_eV": {"covered": {"rev-vdW-DF2": -0.9, "r²SCAN+rVV10": -1.09, "optB88-vdW": -1.17, "RPBE": 0.53, "range": "1.70 eV, 184% of their mean size (0.27 eV without RPBE)", "signs": "differ, but only by RPBE's"}, "clean": {"rev-vdW-DF2": -2.49, "r²SCAN+rVV10": -3.06, "optB88-vdW": -2.48, "RPBE": 0.33}}, "rise_from_the_clean_face_eV": {"rev-vdW-DF2": 1.58, "r²SCAN+rVV10": 1.96, "optB88-vdW": 1.31, "RPBE": 0.2, "range": "1.76 eV, 139% of their mean size (0.65 eV without RPBE)", "signs": "agree"}, "in_rev-vdW-DF2": {"bonded": "it lies clear of the slab", "bonded_on_the_clean_face": "Ir to 3 Ir; C to 1 Ir (×2); O to 1 Ir", "bonds_to_the_slab_Å": "none, and the nearest contact is 3.14 Å", "own_bonds_Å": {"Ir1–C2": 2.12, "Ir1–C5": 2.1, "C2–C5": 1.42, "Ir1–C8": 2.11, "Ir1–C11": 2.12, "C8–C11": 1.42, "C14–C18": 1.51, "Ir1–O19": 2.05, "C18–O19": 1.28, "C18–C20": 1.41, "C20–C22": 1.4, "C22–C23": 1.51, "Ir1–O27": 2.05, "C22–O27": 1.29}, "bader_charge_e": 0.0, "bader_charges_e": {"Ir1": 0.77, "C2": -0.08, "C5": -0.1, "C8": -0.09, "C11": -0.08, "C14": 0.01, "C18": 0.75, "O19": -1.09, "C20": -0.06, "C22": 0.74, "C23": 0.02, "O27": -1.1}, "work_function_eV": {"the_layer_alone": 3.68, "with_it": 3.52}, "wavenumbers_cm-1": "17 28 34 38 45 59 89 94 101 108 132 148 158 180 203 218 230 260 271 280 428 435 453 461 525 531 539 614 654 673 742 762 780 801 810 911 922 925 937 958 977 983 1001 1005 1011 1016 1019 1173 1177 1188 1199 1209 1259 1347 1349 1388 1409 1418 1420 1421 1427 1444 1472 1483 1518 1529 2944 2952 2980 2991 2997 2999 3006 3007 3044 3049 3051 3055 3075 3088 3102", "to_the_nearest_spectators_Å": ["H9–H(l) 2.26", "H4–H(l) 2.34", "H13–H(l) 2.69"], "structure_Å": "Ir1 0.00 0.00 5.28; C2 -0.32 -1.14 3.53; H3 -1.14 -0.76 2.91; H4 0.62 -1.25 2.97; C5 -0.57 -1.93 4.68; H6 0.19 -2.65 5.02; H7 -1.59 -2.19 4.98; C8 -2.04 0.50 5.49; H9 -2.72 -0.29 5.15; H10 -2.24 0.85 6.51; C11 -1.44 1.37 4.55; H12 -1.14 2.38 4.87; H13 -1.61 1.27 3.48; C14 4.02 -1.28 6.27; H15 4.82 -0.83 6.87; H16 3.79 -2.28 6.65; H17 4.36 -1.40 5.23; C18 2.77 -0.44 6.28; O19 1.83 -0.88 5.51; C20 2.70 0.71 7.08; H21 3.59 0.94 7.67; C22 1.63 1.62 7.17; C23 1.76 2.84 8.04; H24 1.70 3.74 7.40; H25 2.70 2.86 8.59; H26 0.92 2.88 8.74; O27 0.51 1.52 6.55; H(l) -3.84 -2.05 4.29; H(l) 1.84 -3.24 2.91; H(l) -4.22 0.74 3.11"}, "notes": ["Ir(C2H4)2(acac)* is bound differently on the clean face (Ir to 3 Ir; C to 1 Ir (×2); O to 1 Ir), so the two faces' values are of unlike states."], "doubts": ["Some of these results are doubtful; see the notes after them."], "notes_on_the_results": {"doubts": ["On PET-MAD 23 of 112 starts of Ir(C2H4)2(acac)* on the clean face broke up, so it may split as it lands. Its state is only the lowest that stayed whole."]}, "run_times": ["a search for a fragment's layers with the learned potential PET-MAD (276 atoms): 7,503 s on 16 vCPUs (AMD EPYC).", "anneals by molecular dynamics, and relaxations with a learned potential, and not DFT (206 atoms): 128 s on one shared H100.", "relaxations with a learned potential, and not DFT, 2 runs (206 to 233 atoms): 2 to 3 s each on one shared H100.", "rev-vdW-DF2 relaxation of a slab in our DFT code, 4 runs (206 atoms): 404 to 790 s each on 16 vCPUs (AMD EPYC, Intel Xeon).", "rev-vdW-DF2 single point on a slab in our DFT code, with a search for lower electronic states, 2 runs (206 to 233 atoms): 958 to 1,803 s each on 32 vCPUs (AMD EPYC).", "a search for a fragment's poses with the learned potential PET-MAD (177 atoms): 3,212 s on 16 vCPUs (AMD EPYC).", "a search for a fragment's poses among spectators with the learned potential PET-MAD (233 atoms): 3,795 s on 16 vCPUs (Intel Xeon).", "rev-vdW-DF2 relaxation of a slab in our DFT code, 4 runs (233 atoms): 628 to 2,321 s each on 32 vCPUs (AMD EPYC, Intel Xeon).", "r²SCAN+rVV10 single point on a slab in our DFT code, with a search for lower electronic states, 4 runs (206 to 233 atoms): 418 to 950 s each on 32 vCPUs (AMD EPYC, Intel Xeon).", "optB88-vdW single point on a slab in our DFT code, with a search for lower electronic states, 4 runs (206 to 233 atoms): 156 to 286 s each on 32 vCPUs (AMD EPYC, Intel Xeon).", "RPBE single point on a slab in our DFT code, with a search for lower electronic states, 4 runs (206 to 233 atoms): 145 to 156 s each on 32 vCPUs (AMD EPYC).", "rev-vdW-DF2 single point on a slab in our DFT code, with a search for lower electronic states, 2 runs (206 atoms): 108 to 265 s each on 16 vCPUs (AMD EPYC, Intel Xeon).", "a run of our DFT code that needed more memory, 2 runs (206 to 233 atoms): 1,205 to 1,483 s each on 32 vCPUs (AMD EPYC, Intel Xeon).", "rev-vdW-DF2 single point on a slab in our DFT code, with a search for lower electronic states, 2 runs (206 to 233 atoms): 892 to 979 s each on 60 vCPUs (AMD EPYC).", "rev-vdW-DF2 force constants of an adsorbate by finite differences in our DFT code, 5 runs (233 atoms): 1,914 to 4,810 s each on 16 vCPUs (AMD EPYC, Intel Xeon).", "rev-vdW-DF2 relaxation with a molecule's height held in our DFT code, with the learned potential PET-MAD choosing the steps (233 atoms): 1,266 s on 32 vCPUs (AMD EPYC)."]}